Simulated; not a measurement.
{"material": "amorphous SiO₂/largely crystalline HfO₂ with an oxide layer of 50% Mg and 50% Tm, at 3.6×10¹⁴ cations/cm²", "family": "thinner and thicker dipole layers between amorphous silica and largely crystalline hafnia", "design": {"dopant": "Mg", "codopant": "Tm", "share": 50, "cations": 4}, "added_cations_1e14_per_cm2": {"Mg": 1.81, "Tm": 1.81}, "method": "Learned potentials made this structure. NEP89 quenched the two films, and PET-MAD relaxed them, and then, with every mass set to 25 u, melted the middle of the stack at 5000 K, held it at 3200 K for 4.5 ps, cooled it to 1400 K in 9 ps and then to 100 K, and relaxed it. r²SCAN in our DFT code at 500 eV (PAW, Γ point, dipole correction) then relaxed it for up to 12 steps, towards 0.12 eV/Å. Atoms tagged 0 stayed where the potentials put them, and those tagged 2 moved as one body. The undoped stacks' and crystalline oxides' values were calculated beforehand in our DFT code, with the same PAW files. A threshold shift is the vacuum step of a blank, which is the same stack with a layer of HfO₂, less this stack's. The learned potential is poor for open 4f shells, so it melted Lu in place of Tm, and only the DFT relaxation tells the two apart. There Tm is trivalent, with its 4f electrons held in the core, so their levels are left out of the gap. The blank's layer has as many cations as this one. What HSE06 adds to the blank is taken from a blank with eight. No cell was tested for whether bonds still join the silica to the hafnia.", "check_against_measurements": "At this dose the method failed its check. With La, Al and Y, mean shifts from the blank were 0.165 V off, where predicting no shift gives 0.166, though the three came out in the measured order. From the stack with no layer, which wasn't the check's zero, they were 0.05 V off. The measured values were interpolated or scaled from other doses, and the other elements and quantities are unchecked at this one. Measured with Mg alone, in other stacks: −0.2 V (Ritzenthaler et al., ICICDT 2015) and −0.5 V (Sato et al., VLSI Symposium 2008), both at unknown doses. No measured shift was compared for Tm.", "limits": "There is no silicon channel, gate metal or fixed charge, and the layer was put at the interface by hand. The potentials have no explicit long-range electrostatics. PET-MAD's energies favour large dipoles more than r²SCAN's do, so it probably exaggerates differences between layers. The slab's free faces can set its gap. The melt's height is fixed by an assumed volume for each oxide, which the added thickness mostly repeats.", "note": "This is one small glass. Its step scatters from glass to glass by 0.6 to 1.2 V, depending on the layer, so only the mean of many is a prediction. A state's shares are as our DFT code divides it among the atoms, and another division would give other shares.", "caution": "Some of these results are doubtful; see the notes after them.", "zero_of_the_shifts": "The blank only adds HfO₂ to HfO₂, which should shift nothing, yet its vacuum step lies 0.21 ± 0.05 V from that of the stack with no layer, for an unknown cause. So the zero of these shifts is unsure by about that much, and those from the blank were mostly more negative than the measured ones.", "threshold_shift_of_all_cells_V": {"mean": -0.26, "standard_error": 0.084, "cells": 127, "mean_from_the_stack_with_no_layer": -0.047}, "r2SCAN": {"vacuum_step_hafnia_less_silica_eV": -1.677, "slab_gap_eV": 4.085, "highest_filled_state_shares": {"Si": 0.03, "O": 0.95, "Hf": 0.0, "Mg": 0.0, "Tm": 0.01}, "lowest_empty_state_shares": {"Si": 0.0, "O": 0.39, "Hf": 0.61, "Mg": 0.0, "Tm": 0.0}, "threshold_shift_V": 0.989, "largest_force_left_eV_per_angstrom": 0.098, "dopants": {"Mg": {"effective_coordination_number": 4.98, "oxygen_bond_angstrom": 2.125, "share_of_its_oxygens_on_Si": 0.7, "share_of_its_oxygens_on_Hf": 0.8}, "Tm": {"effective_coordination_number": 4.15, "oxygen_bond_angstrom": 2.153, "share_of_its_oxygens_on_Si": 0.89, "share_of_its_oxygens_on_Hf": 0.56}}, "Si_O_Si_bridges": 38, "oxygens_on_one_Si": 21, "O_O_bonds": 0}, "structure_from_the_learned_potentials": {"cell_angstrom": [10.5, 10.5, 28.0], "elements": "Si O O O O O O O O O Si O Si O O Si Si Si O O O O Si O O O O O Si O O Si O O O Si Si O O O O O O O O Si O Si O O Si Si Si O Si Si Si Si O O Si O O Si O O O Si O O Si O O O Hf Hf Hf O O Hf Hf O O O O Hf O O O Hf O O Hf O O O Hf O O Hf Hf Hf O Hf O O O O Hf O Hf O O O Hf Hf O O O O Hf O Hf O Hf O O O O Hf O O O O O O O Hf O O O O Hf Hf O O Mg Mg Tm Tm O O O", "tags": "101111111000101100001001001001001111110001001000101111111000110011000111211211111111222211121212121221211221222221112122212122121222112111211222111111111", "positions_angstrom": [[6.316, 5.424, 12.931], [1.604, 3.578, 8.811], [9.631, 1.744, 9.578], [3.446, 0.513, 12.201], [7.051, 5.774, 11.544], [8.187, 9.988, 10.27], [7.906, 0.237, 12.869], [2.771, 6.184, 15.737], [5.802, 9.814, 11.511], [5.848, 6.997, 9.174], [1.526, 3.075, 7.278], [8.261, 9.441, 5.547], [1.378, 0.738, 15.675], [1.726, 1.472, 7.213], [9.516, 6.176, 12.359], [9.266, 5.7, 13.94], [8.939, 3.014, 6.193], [4.393, 4.19, 7.22], [9.164, 0.213, 7.67], [5.529, 4.785, 6.162], [5.36, 10.229, 14.019], [5.599, 0.946, 6.376], [9.341, 0.075, 6.052], [0.849, 10.289, 12.149], [7.541, 5.536, 7.731], [2.897, 3.779, 6.614], [6.173, 8.157, 16.988], [0.413, 10.182, 5.79], [8.28, 0.438, 8.99], [3.795, 8.521, 12.725], [4.138, 5.215, 8.453], [7.196, 8.347, 6.179], [0.596, 3.386, 11.269], [7.926, 8.232, 12.084], [2.699, 9.427, 10.349], [2.123, 0.171, 11.258], [2.992, 9.224, 8.796], [6.153, 3.886, 13.261], [1.435, 9.415, 8.03], [3.192, 10.084, 6.142], [8.231, 4.339, 5.49], [1.748, 1.32, 10.189], [5.116, 2.912, 7.916], [6.744, 0.899, 8.705], [8.518, 6.886, 9.843], [7.1, 5.345, 6.172], [7.702, 2.66, 7.217], [7.386, 6.855, 8.675], [3.942, 8.362, 17.738], [7.171, 6.848, 5.491], [0.621, 2.497, 9.926], [4.285, 6.592, 9.241], [5.25, 9.414, 17.697], [5.119, 5.253, 15.426], [4.591, 9.934, 12.629], [8.304, 6.791, 11.436], [7.405, 9.731, 11.683], [1.708, 10.411, 6.774], [7.702, 8.119, 7.709], [9.097, 1.572, 5.401], [3.521, 4.803, 15.325], [2.193, 6.518, 12.918], [4.488, 10.1, 8.371], [6.295, 1.896, 7.514], [3.399, 7.701, 8.467], [4.299, 0.25, 18.031], [5.653, 8.899, 6.197], [4.717, 10.113, 6.762], [10.487, 3.394, 6.704], [2.763, 1.108, 16.35], [3.646, 6.96, 12.335], [3.751, 6.54, 10.764], [4.646, 5.956, 22.598], [0.643, 4.204, 16.887], [2.28, 4.171, 18.357], [6.085, 9.46, 21.072], [6.715, 3.884, 15.214], [6.115, 3.835, 17.177], [8.812, 5.875, 18.649], [7.692, 0.78, 18.527], [2.284, 7.56, 18.468], [10.198, 6.616, 14.897], [6.304, 2.284, 18.97], [6.322, 6.016, 18.81], [2.204, 5.958, 22.547], [0.834, 2.459, 21.066], [9.897, 9.458, 22.598], [4.97, 0.709, 20.78], [0.936, 5.938, 18.86], [4.808, 2.179, 17.268], [8.829, 7.612, 16.852], [10.219, 7.709, 20.784], [6.915, 0.598, 14.886], [4.971, 7.707, 20.785], [3.486, 2.53, 18.744], [10.22, 4.209, 20.782], [9.98, 9.282, 16.741], [2.204, 2.459, 22.54], [8.792, 10.11, 15.34], [8.751, 4.207, 22.175], [6.088, 2.458, 21.077], [7.56, 4.238, 18.448], [9.897, 5.958, 22.598], [7.579, 7.664, 18.427], [1.374, 9.482, 18.889], [4.97, 4.207, 20.784], [2.246, 0.706, 20.585], [8.17, 2.271, 14.984], [0.836, 5.959, 21.072], [2.204, 9.462, 22.545], [3.498, 4.206, 22.173], [7.455, 2.461, 22.554], [7.498, 4.204, 20.591], [2.928, 4.055, 14.037], [9.789, 2.907, 16.106], [10.148, 6.021, 17.136], [7.498, 0.714, 20.591], [1.034, 2.462, 18.986], [7.497, 7.708, 20.59], [4.645, 9.457, 22.596], [3.498, 0.706, 22.17], [8.721, 2.403, 17.88], [6.085, 5.957, 21.074], [3.421, 3.747, 16.624], [3.499, 7.707, 22.174], [7.455, 9.462, 22.545], [8.859, 9.629, 18.394], [2.248, 4.21, 20.586], [0.379, 0.782, 17.022], [8.75, 7.708, 22.174], [9.899, 2.457, 22.595], [10.219, 0.708, 20.78], [0.904, 7.727, 16.915], [7.596, 5.743, 14.105], [4.646, 2.456, 22.599], [0.572, 1.812, 14.725], [3.431, 5.848, 18.449], [2.171, 0.866, 18.479], [7.455, 5.959, 22.547], [5.617, 2.157, 15.318], [8.521, 4.565, 16.434], [2.248, 7.708, 20.59], [0.835, 9.458, 21.07], [8.751, 0.708, 22.175], [4.981, 6.303, 13.008], [6.449, 0.281, 16.918], [1.591, 7.367, 14.773], [4.889, 6.451, 17.196], [1.285, 4.465, 12.868], [9.976, 0.315, 13.542], [6.299, 9.438, 19.02], [1.014, 9.753, 15.059], [9.954, 4.228, 14.107]]}, "structure_after_r2SCAN": {"cell_angstrom": [10.5, 10.5, 28.0], "elements": "Si O O O O O O O O O Si O Si O O Si Si Si O O O O Si O O O O O Si O O Si O O O Si Si O O O O O O O O Si O Si O O Si Si Si O Si Si Si Si O O Si O O Si O O O Si O O Si O O O Hf Hf Hf O O Hf Hf O O O O Hf O O O Hf O O Hf O O O Hf O O Hf Hf Hf O Hf O O O O Hf O Hf O O O Hf Hf O O O O Hf O Hf O Hf O O O O Hf O O O O O O O Hf O O O O Hf Hf O O Mg Mg Tm Tm O O O", "tags": "101111111000101100001001001001001111110001001000101111111000110011000111211211111111222211121212121221211221222221112122212122121222112111211222111111111", "positions_angstrom": [[6.172, 5.285, 12.895], [1.604, 3.578, 8.811], [9.577, 1.69, 9.571], [3.4, 0.437, 12.203], [6.928, 5.693, 11.53], [8.125, 9.933, 10.24], [7.747, 0.096, 12.829], [2.672, 6.004, 15.748], [5.689, 9.64, 11.428], [5.848, 6.997, 9.174], [1.526, 3.075, 7.278], [8.261, 9.441, 5.547], [1.204, 0.486, 15.592], [1.726, 1.472, 7.213], [9.386, 6.02, 12.37], [9.08, 5.476, 13.92], [8.939, 3.014, 6.193], [4.393, 4.19, 7.22], [9.164, 0.213, 7.67], [5.529, 4.785, 6.162], [5.261, 9.967, 13.957], [5.599, 0.946, 6.376], [9.341, 0.075, 6.052], [0.802, 10.206, 12.098], [7.541, 5.536, 7.731], [2.897, 3.779, 6.614], [5.93, 7.872, 16.918], [0.413, 10.182, 5.79], [8.28, 0.438, 8.99], [3.64, 8.41, 12.672], [4.138, 5.215, 8.453], [7.196, 8.347, 6.179], [0.427, 3.406, 11.191], [7.868, 8.141, 12.059], [2.684, 9.425, 10.321], [2.084, 0.135, 11.243], [2.998, 9.22, 8.777], [5.998, 3.733, 13.166], [1.435, 9.415, 8.03], [3.192, 10.084, 6.142], [8.231, 4.339, 5.49], [1.702, 1.334, 10.231], [5.116, 2.912, 7.916], [6.744, 0.899, 8.705], [8.491, 6.815, 9.859], [7.1, 5.345, 6.172], [7.702, 2.66, 7.217], [7.386, 6.855, 8.675], [3.697, 8.107, 17.678], [7.171, 6.848, 5.491], [0.565, 2.476, 9.9], [4.281, 6.59, 9.235], [5.014, 9.15, 17.614], [4.948, 4.986, 15.365], [4.488, 9.778, 12.558], [8.206, 6.677, 11.433], [7.293, 9.612, 11.606], [1.708, 10.411, 6.774], [7.702, 8.119, 7.709], [9.097, 1.572, 5.401], [3.344, 4.593, 15.284], [2.085, 6.402, 12.908], [4.488, 10.1, 8.371], [6.295, 1.896, 7.514], [3.407, 7.7, 8.451], [4.06, -0.018, 17.965], [5.653, 8.899, 6.197], [4.717, 10.113, 6.762], [10.487, 3.394, 6.704], [2.588, 0.873, 16.254], [3.533, 6.845, 12.313], [3.702, 6.483, 10.738], [4.37, 5.662, 22.525], [0.437, 3.937, 16.818], [2.052, 3.897, 18.289], [5.809, 9.165, 20.998], [6.524, 3.617, 15.125], [5.902, 3.522, 17.083], [8.556, 5.592, 18.59], [7.419, 0.5, 18.461], [2.056, 7.276, 18.406], [10.051, 6.346, 14.879], [6.051, 2.004, 18.906], [6.064, 5.723, 18.717], [1.929, 5.664, 22.473], [0.559, 2.164, 20.993], [9.621, 9.164, 22.524], [4.694, 0.415, 20.707], [0.684, 5.666, 18.795], [4.56, 1.904, 17.15], [8.63, 7.364, 16.822], [9.943, 7.414, 20.71], [6.775, 0.343, 14.833], [4.696, 7.413, 20.711], [3.248, 2.252, 18.656], [9.945, 3.915, 20.709], [9.802, 9.023, 16.763], [1.929, 2.164, 22.466], [8.633, 9.853, 15.33], [8.475, 3.913, 22.102], [5.812, 2.164, 21.003], [7.313, 3.945, 18.37], [9.621, 5.664, 22.524], [7.324, 7.372, 18.353], [1.078, 9.203, 18.788], [4.695, 3.913, 20.71], [1.97, 0.412, 20.511], [7.991, 2.022, 14.918], [0.56, 5.665, 20.998], [1.929, 9.168, 22.471], [3.223, 3.912, 22.099], [7.18, 2.167, 22.48], [7.223, 3.91, 20.518], [2.709, 3.889, 14.0], [9.588, 2.619, 16.043], [9.91, 5.736, 17.084], [7.222, 0.419, 20.518], [0.793, 2.181, 18.916], [7.222, 7.414, 20.517], [4.37, 9.163, 22.522], [3.223, 0.412, 22.096], [8.474, 2.093, 17.798], [5.809, 5.663, 21.0], [3.216, 3.52, 16.562], [3.224, 7.412, 22.1], [7.179, 9.167, 22.471], [8.615, 9.375, 18.356], [1.973, 3.916, 20.512], [0.206, 0.551, 16.94], [8.474, 7.413, 22.1], [9.623, 2.162, 22.522], [9.943, 0.413, 20.706], [0.701, 7.445, 16.853], [7.427, 5.563, 14.087], [4.37, 2.161, 22.525], [0.366, 1.528, 14.64], [3.195, 5.574, 18.437], [1.944, 0.596, 18.413], [7.18, 5.665, 22.473], [5.435, 1.891, 15.215], [8.311, 4.285, 16.385], [1.972, 7.414, 20.516], [0.56, 9.164, 20.997], [8.475, 0.413, 22.101], [4.85, 6.181, 13.014], [6.201, -0.014, 16.845], [1.445, 7.197, 14.808], [4.622, 6.204, 17.113], [1.079, 4.411, 12.842], [9.83, -0.013, 13.481], [6.041, 9.15, 18.951], [0.864, 9.474, 15.02], [9.719, 3.987, 14.053]]}, "notes_on_the_results": {"known_limit": "Where our DFT code holds a lanthanide's 4f shell in the core, it uses pslibrary's PAW files with an added f projector. That projector was set by agreement with VASP, so a repeat in VASP isn't wholly independent. "}, "run_times": ["melt and quench of 2 cells with the learned potential PET-MAD, 64 runs (153 atoms): 1,889 to 3,567 s each on 4 vCPUs (AMD EPYC, Intel Xeon).", "r²SCAN relaxation in our DFT code, 128 runs (153 atoms): 100 to 646 s each on 16 vCPUs (AMD EPYC, Intel Xeon).", "HSE06 single point in our DFT code, 4 runs (153 atoms): 414 to 759 s each on 16 vCPUs (AMD EPYC)."]}